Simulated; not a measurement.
{"formula": "BiTaO4", "space_group": "Pnna", "property": "surface energy and band edges", "of": {"face": "(0 1 0)", "termination": "half a plane of Bi, with O at 1.15 Å beneath it as cut"}, "method": {"name": "r²SCAN on a slab, with HSE06 for the band edges that are marked so", "program": "dft", "known_error": "In our tests on ten faces, ionisation energies were on average 0.4 eV off in HSE06 and 0.8 in r²SCAN, and up to 1.1 and 1.7 too low (MgO), and seven faces' affinities 0.3 and 0.4 eV off on average, and up to 0.9 and 1.2; the surface energy is untested."}, "notes": ["The cut leaves half of one plane on each side, and a face that ends in a whole plane can have very different values.", "The slab is bare and stoichiometric. A learned potential (PET-OMat) chose its cut and starting positions, from which r²SCAN relaxed it, with its middle held. A reconstruction may have been missed.", "The remaining notes are on the crystal's structure and ground state.", "With spin–orbit coupling a gap in r²SCAN is usually too narrow, so it needn't be nearer the real one than the gap without."], "caution": "Some of these results are doubtful; see the notes after them.", "values": {"surface_energy_J_per_m2": 0.74, "ionisation_energy_eV": 5.25, "electron_affinity_eV": 1.71, "ionisation_energy_hse06_eV": 5.88, "electron_affinity_hse06_eV": 1.42, "gap_at_face_eV": 3.54, "tensile_surface_stress_averaged_over_directions_N_per_m": -0.5, "outer_atoms_move_out_from_slab_middle_A": {"Bi": -0.68}}, "structure": {"cell": {"a": 5.66, "b": 11.8, "c": 4.984}, "sites": [["Bi", "4c", 0.25, 0, 0.2209], ["Ta", "4d", 0.6363, 0.25, 0.25], ["O", "8e", 0.0848, 0.0977, 0.9123], ["O", "8e", 0.1435, 0.6959, 0.0059]], "relaxed_in": "r²SCAN", "starting_structure": "a measured one from the Crystallography Open Database", "slab": {"atoms": 48, "thickness_A": 23.6, "surface_cell": {"a": 4.98, "b": 5.66, "gamma": 90.0}}}, "ground_state": {"method": "r²SCAN", "program": "dft", "energy_above_hull_meV_per_atom": 0, "magnetic_order": "none"}, "notes_on_the_results": {"notes": ["The surface stress isn't converged with thickness: a thinner slab gives -0.7 N/m.", "The cut breaks 14.2 Bi–O (2.14 to 2.32 Å) bonds per nm², besides 7.1 Bi–O (2.75 Å) contacts, for the two new faces together.", "The values leave out spin–orbit coupling, which takes the crystal's gap from 3.54 to 3.27 eV, and can move both band edges.", "The remaining notes are on the crystal's structure and ground state.", "Without spin–orbit coupling, a wide gap in r²SCAN of an oxide of Bi is typically within about 10% of the measured edge of absorption."]}, "run_times": {"this_property": ["The learned potential PET-OMat, first guess at the structure, which DFT may not use (24 atoms): 9 s on 4 vCPUs (AMD EPYC).", "The learned potential PET-OMat, screening and relaxations of candidate slabs, 3 runs (at most 128 atoms): from 2.3 min (1 face) to 9.9 min (12 faces) on 16 vCPUs (Intel Xeon), summing to 16 min.", "r²SCAN relaxation in a fixed cell, 6 runs (cell with vacuum): from 1.9 min (24 atoms, 12 k-points, 8 steps) to 29 min (72 atoms, 8 k-points, 35 steps) on 16 vCPUs, summing to 71 min.", "r²SCAN single point, 8 runs (cell with vacuum): from 6 s (24 atoms, 20 k-points) to 79 s (120 atoms, 6 k-points) on 16 vCPUs (AMD EPYC), summing to 4.2 min.", "r²SCAN single point, 4 runs (24 atoms): from 8 s (9 k-points, cell with vacuum) to 26 s (50 k-points) on 4 vCPUs, summing to 77 s.", "r²SCAN single point with band energies, 3 runs (cell with vacuum): from 81 s (48 atoms, 20 k-points, bands at 38 k-points) to 8.9 min (120 atoms, 6 k-points, bands at 14 k-points) on 16 vCPUs, summing to 12 min.", "r²SCAN single point with band energies, 2 runs (24 atoms, bands at 1 k-point): 15 s (18 k-points) and 19 s (30 k-points) on 4 vCPUs (Intel Xeon).", "HSE06 single point with band energies (24 atoms, 18 k-points, bands at 3 k-points): 52 s on 16 vCPUs (AMD EPYC).", "HSE06 single point (72 atoms, 4 k-points, cell with vacuum): 18 min on 32 vCPUs (AMD EPYC).", "HSE06 single point, 2 runs (cell with vacuum): 2.8 min (24 atoms, 9 k-points) and 17 min (48 atoms, 6 k-points) on 16 vCPUs.", "Together these used 43 vCPU-hours.", "These runs were for 3 cuts of its faces together."]}}